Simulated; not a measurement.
{"material": "amorphous SiO₂/largely crystalline HfO₂ with an oxide layer of 50% Ce and 50% Nb", "family": "dipole layers between amorphous silica and largely crystalline hafnia", "design": {"dopant": "Nb", "codopant": "Ce", "share": 50}, "added_cations_1e14_per_cm2": {"Ce": 3.63, "Nb": 3.63}, "method": "Learned potentials made this structure. NEP89 quenched the two films, and PET-MAD relaxed them, and then, with every mass set to 25 u, melted the middle of the stack at 5000 K, held it at 3200 K for 4.5 ps, cooled it to 1400 K in 9 ps and then to 100 K, and relaxed it. r²SCAN at 500 eV (PAW, Γ point, dipole correction) then relaxed it for up to 12 steps, towards 0.12 eV/Å. Atoms tagged 0 stayed where the potentials put them, and those tagged 2 moved as one body. The undoped stacks' and crystalline oxides' values were calculated beforehand in the DFT code, with the same PAW files. A threshold shift is the vacuum step of a blank, which is the same stack with a layer of HfO₂, less this stack's.", "check_against_measurements": "This method missed its check: for six elements, differences between mean shifts were 0.32 V off, where 0.25 was allowed and predicting no change gives 0.44. That supports a large change's direction, and not its size. The other quantities are unchecked. No measured shift was compared for Ce. No measured shift was compared for Nb.", "limits": "There is no silicon channel, gate metal or fixed charge, and the layer was put at the interface by hand. The potentials have no explicit long-range electrostatics. PET-MAD's energies favour large dipoles more than r²SCAN's do, so it probably exaggerates differences between layers. The slab's free faces can set its gap. The melt's height is fixed by an assumed volume for each oxide, which the added thickness mostly repeats.", "note": "This is one small glass. Its step scatters from glass to glass by 0.6 to 1.2 V, depending on the layer, so only the mean of many is a prediction. A state's shares are as the DFT code divides it among the atoms, and another division would give other shares.", "zero_of_the_shifts": "The blank only adds HfO₂ to HfO₂, which should shift nothing, yet its vacuum step lies 0.26 ± 0.05 V from that of the stack with no layer, for an unknown cause. So the zero of these shifts is unsure by about that much, and those from the blank were mostly more negative than the measured ones.", "threshold_shift_of_all_cells_V": {"mean": -0.477, "standard_error": 0.052, "cells": 123, "mean_from_the_stack_with_no_layer": -0.204}, "left_out_of_the_mean_because": "the gap was under 0.2 eV", "r2SCAN": {"vacuum_step_hafnia_less_silica_eV": -2.67, "slab_gap_eV": 0.031, "highest_filled_state_shares": {"Si": 0.05, "O": 0.95, "Hf": 0.0, "Nb": 0.0, "Ce": 0.0}, "lowest_empty_state_shares": {"Si": 0.0, "O": 0.03, "Hf": 0.0, "Nb": 0.0, "Ce": 0.96}, "threshold_shift_V": 0.753, "largest_force_left_eV_per_angstrom": 0.685, "dopants": {"Ce": {"effective_coordination_number": 4.14, "oxygen_bond_angstrom": 2.175, "share_of_its_oxygens_on_Si": 0.24, "share_of_its_oxygens_on_Hf": 0.59}, "Nb": {"effective_coordination_number": 5.22, "oxygen_bond_angstrom": 1.962, "share_of_its_oxygens_on_Si": 0.05, "share_of_its_oxygens_on_Hf": 0.81}}, "Si_O_Si_bridges": 45, "oxygens_on_one_Si": 6, "O_O_bonds": 0}, "structure_from_the_learned_potentials": {"cell_angstrom": [10.5, 10.5, 30.0], "elements": "Si Si O O Si O Si O O O O O Si O O O Si O O O O Si O O Si O O O O O Si O O O O O O Si O O Si O O O Si O O O O O O Si O Si O O O Si O Si Si O Si Si Si Si Si O Si O Si O O O O Hf O Hf O O Hf O O Hf Hf Hf O Hf Hf O Hf O O O O O O O O Hf Hf O O O Hf Hf O Hf O O O O O Hf O O Hf Hf O O O Hf O O O O O Hf O O O Hf Hf O O O O Hf Hf Hf O O O O O Nb O O Nb O O Nb Ce Nb Ce O O O O O O O O Ce O O O O Ce O", "tags": "11101100101010010100111100111001100011101110011100100000011110100000011022212222111112112111122221212221221222112112221111211121112221221121212111111111111111111111111111", "positions_angstrom": [[8.958, 8.767, 11.443], [9.366, 3.623, 11.698], [10.473, 9.335, 8.653], [8.092, 8.083, 7.922], [0.115, 2.466, 9.224], [10.375, 9.492, 11.452], [3.524, 4.917, 7.947], [3.116, 3.634, 7.003], [5.411, 7.928, 13.052], [4.098, 6.416, 5.456], [4.282, 3.204, 11.607], [0.769, 2.7, 6.026], [0.689, 5.236, 13.643], [2.774, 8.664, 6.425], [2.64, 6.227, 7.588], [7.768, 1.628, 9.767], [5.498, 5.743, 6.088], [10.386, 3.539, 10.436], [1.29, 6.825, 5.5], [4.812, 10.078, 6.019], [2.013, 9.578, 10.361], [4.519, 4.576, 10.682], [10.13, 4.218, 12.988], [3.993, 0.455, 11.046], [6.309, 0.128, 6.214], [5.06, 5.32, 7.594], [4.414, 8.401, 10.537], [4.431, 5.864, 11.697], [3.412, 4.61, 9.526], [6.863, 2.955, 7.657], [2.055, 2.389, 6.982], [5.206, 2.012, 9.47], [8.687, 8.108, 12.9], [10.346, 6.828, 7.841], [1.585, 2.335, 8.541], [8.13, 5.674, 8.935], [1.096, 4.617, 15.108], [7.747, 1.128, 11.313], [2.151, 0.974, 16.595], [6.619, 6.899, 6.032], [0.482, 9.967, 9.992], [10.497, 1.051, 9.979], [6.61, 6.889, 10.864], [3.594, 10.123, 8.455], [2.75, 7.057, 6.194], [8.193, 4.708, 11.402], [6.011, 4.517, 10.088], [6.254, 1.478, 11.896], [6.418, 1.572, 5.454], [9.166, 7.465, 5.6], [10.281, 1.643, 14.816], [3.431, 10.082, 6.848], [10.021, 4.987, 6.089], [7.791, 7.989, 6.314], [2.642, 0.963, 6.484], [6.151, 4.342, 5.48], [6.517, 0.387, 7.799], [9.492, 7.898, 14.283], [7.878, 10.009, 11.331], [3.55, 9.726, 10.048], [4.909, 1.758, 11.042], [9.66, 3.036, 8.01], [7.286, 5.496, 10.315], [9.029, 7.041, 8.761], [10.364, 6.546, 6.23], [6.956, 3.012, 6.024], [6.589, 1.735, 8.684], [8.534, 3.008, 5.627], [9.867, 3.431, 6.435], [0.737, 6.804, 17.262], [5.207, 7.374, 11.557], [7.341, 9.453, 5.761], [5.913, 7.38, 24.539], [8.306, 9.129, 22.532], [3.106, 0.379, 24.487], [2.581, 5.667, 17.228], [5.584, 2.13, 22.728], [9.723, 0.376, 23.018], [5.913, 0.38, 24.54], [3.056, 9.131, 22.53], [0.243, 7.437, 19.223], [9.538, 3.923, 20.88], [3.976, 1.75, 18.747], [2.963, 1.993, 20.446], [3.925, 1.959, 16.717], [7.057, 9.129, 24.117], [1.302, 2.266, 19.342], [7.911, 2.176, 20.428], [4.471, 7.38, 23.013], [1.734, 7.386, 20.563], [2.825, 9.157, 20.401], [9.495, 5.748, 18.971], [9.409, 9.007, 19.05], [5.584, 5.629, 22.727], [3.055, 2.131, 22.53], [0.664, 0.376, 24.543], [3.055, 5.633, 22.531], [3.608, 5.779, 15.485], [8.354, 3.881, 24.492], [0.047, 3.775, 19.106], [1.809, 5.627, 24.118], [5.913, 3.881, 24.541], [0.334, 9.128, 22.73], [8.042, 1.641, 16.483], [7.058, 5.629, 24.118], [1.809, 2.127, 24.118], [0.054, 6.672, 14.035], [7.058, 2.129, 24.118], [0.663, 3.878, 24.546], [3.104, 3.879, 24.486], [5.394, 0.534, 17.084], [4.27, 7.459, 20.77], [8.305, 2.131, 22.533], [1.154, 2.702, 15.868], [1.686, 0.3, 20.709], [3.105, 7.38, 24.489], [9.721, 7.377, 23.018], [4.472, 3.881, 23.014], [4.288, 0.401, 20.859], [6.588, 2.143, 18.794], [2.651, 3.592, 17.154], [3.143, 5.719, 20.421], [0.333, 5.628, 22.731], [9.303, 2.065, 19.028], [7.64, 10.002, 14.963], [6.937, 6.997, 19.984], [0.333, 2.128, 22.733], [5.083, 7.632, 18.496], [3.797, 3.843, 20.884], [9.357, 7.309, 20.929], [0.665, 7.377, 24.542], [1.81, 9.126, 24.117], [9.721, 3.877, 23.019], [5.381, 3.302, 16.159], [8.354, 7.38, 24.492], [8.355, 0.378, 24.49], [6.91, 0.402, 20.561], [7.968, 9.04, 20.388], [4.473, 0.381, 23.015], [0.12, 0.392, 19.279], [5.584, 9.13, 22.727], [9.392, 0.307, 20.896], [8.305, 5.632, 22.533], [10.226, 0.158, 17.215], [8.772, 2.138, 12.075], [7.075, 3.181, 16.951], [1.598, 5.164, 19.229], [4.177, 5.723, 18.677], [8.055, 5.561, 20.389], [3.241, 7.597, 17.429], [3.701, 9.367, 15.351], [5.543, 0.42, 19.01], [9.143, 5.615, 16.526], [9.225, 0.363, 15.659], [5.88, 8.764, 15.041], [2.995, 2.609, 14.781], [7.576, 4.616, 18.075], [2.073, 5.257, 12.845], [8.437, 7.305, 15.383], [1.394, 9.208, 18.779], [7.97, 4.18, 15.587], [10.336, 3.709, 17.13], [6.524, 9.2, 18.897], [3.685, 4.462, 13.999], [4.083, 9.432, 18.833], [7.018, 4.075, 20.69], [5.928, 7.58, 16.729], [9.069, 7.585, 10.313], [2.052, 9.205, 16.47], [10.283, 9.175, 14.926]]}, "structure_after_r2SCAN": {"cell_angstrom": [10.5, 10.5, 30.0], "elements": "Si Si O O Si O Si O O O O O Si O O O Si O O O O Si O O Si O O O O O Si O O O O O O Si O O Si O O O Si O O O O O O Si O Si O O O Si O Si Si O Si Si Si Si Si O Si O Si O O O O Hf O Hf O O Hf O O Hf Hf Hf O Hf Hf O Hf O O O O O O O O Hf Hf O O O Hf Hf O Hf O O O O O Hf O O Hf Hf O O O Hf O O O O O Hf O O O Hf Hf O O O O Hf Hf Hf O O O O O Nb O O Nb O O Nb Ce Nb Ce O O O O O O O O Ce O O O O Ce O", "tags": "11101100101010010100111100111001100011101110011100100000011110100000011022212222111112112111122221212221221222112112221111211121112221221121212111111111111111111111111111", "positions_angstrom": [[8.961, 8.745, 11.415], [9.34, 3.577, 11.665], [10.42, 9.334, 8.674], [8.092, 8.083, 7.922], [0.115, 2.458, 9.212], [10.356, 9.501, 11.457], [3.524, 4.917, 7.947], [3.116, 3.634, 7.003], [5.215, 7.882, 13.032], [4.098, 6.416, 5.456], [4.263, 3.144, 11.603], [0.769, 2.7, 6.026], [0.727, 4.955, 13.731], [2.774, 8.664, 6.425], [2.64, 6.227, 7.588], [7.754, 1.584, 9.773], [5.498, 5.743, 6.088], [10.379, 3.522, 10.432], [1.29, 6.825, 5.5], [4.812, 10.078, 6.019], [1.991, 9.527, 10.336], [4.484, 4.537, 10.691], [10.102, 4.056, 13.008], [3.961, 0.409, 11.048], [6.309, 0.128, 6.214], [5.06, 5.32, 7.594], [4.394, 8.365, 10.492], [4.328, 5.847, 11.639], [3.399, 4.55, 9.513], [6.863, 2.955, 7.657], [2.055, 2.389, 6.982], [5.195, 1.982, 9.459], [8.712, 7.942, 12.789], [10.346, 6.828, 7.841], [1.585, 2.335, 8.541], [8.13, 5.674, 8.935], [0.567, 4.386, 15.287], [7.715, 1.088, 11.312], [1.441, 0.365, 16.312], [6.619, 6.899, 6.032], [0.469, 9.967, 9.992], [10.504, 1.048, 9.978], [6.577, 6.854, 10.901], [3.594, 10.123, 8.455], [2.75, 7.057, 6.194], [8.196, 4.696, 11.403], [5.994, 4.482, 10.126], [6.215, 1.436, 11.893], [6.418, 1.572, 5.454], [9.166, 7.465, 5.6], [9.669, 1.074, 14.69], [3.431, 10.082, 6.848], [10.021, 4.987, 6.089], [7.791, 7.989, 6.314], [2.642, 0.963, 6.484], [6.151, 4.342, 5.48], [6.517, 0.387, 7.799], [9.489, 7.393, 14.051], [7.857, 9.974, 11.392], [3.528, 9.686, 10.028], [4.88, 1.707, 11.012], [9.66, 3.036, 8.01], [7.269, 5.479, 10.312], [9.029, 7.041, 8.761], [10.364, 6.546, 6.23], [6.956, 3.012, 6.024], [6.589, 1.735, 8.684], [8.534, 3.008, 5.627], [9.867, 3.431, 6.435], [-0.032, 6.227, 17.233], [5.127, 7.314, 11.52], [7.341, 9.453, 5.761], [4.964, 6.647, 24.468], [7.356, 8.396, 22.461], [2.156, -0.354, 24.416], [1.769, 4.918, 17.128], [4.634, 1.396, 22.658], [8.773, -0.358, 22.947], [4.963, -0.353, 24.469], [2.106, 8.397, 22.459], [-0.637, 6.761, 19.147], [8.633, 3.195, 20.793], [3.091, 0.915, 18.692], [2.054, 1.279, 20.363], [3.212, 1.236, 16.698], [6.107, 8.396, 24.046], [0.399, 1.616, 19.316], [6.988, 1.604, 20.302], [3.522, 6.646, 22.942], [0.81, 6.654, 20.513], [1.99, 8.389, 20.328], [8.673, 5.127, 18.808], [8.59, 8.361, 18.943], [4.634, 4.896, 22.656], [2.106, 1.397, 22.46], [-0.286, -0.357, 24.472], [2.106, 4.899, 22.46], [3.264, 4.801, 15.693], [7.404, 3.147, 24.421], [-0.955, 3.054, 18.931], [0.859, 4.893, 24.047], [4.963, 3.147, 24.47], [-0.616, 8.395, 22.659], [7.422, 1.045, 16.288], [6.108, 4.895, 24.047], [0.859, 1.394, 24.047], [0.344, 6.531, 13.727], [6.108, 1.395, 24.047], [-0.286, 3.144, 24.475], [2.154, 3.146, 24.415], [4.572, -0.336, 17.028], [3.351, 6.718, 20.745], [7.355, 1.397, 22.462], [0.605, 2.17, 15.613], [0.846, -0.428, 20.653], [2.155, 6.646, 24.418], [8.771, 6.644, 22.947], [3.522, 3.147, 22.943], [3.417, -0.372, 20.775], [5.653, 1.34, 18.673], [1.926, 2.849, 17.112], [2.212, 4.984, 20.341], [-0.617, 4.894, 22.66], [8.462, 1.231, 18.972], [7.235, 9.274, 15.019], [5.894, 5.829, 19.474], [-0.617, 1.394, 22.662], [4.319, 6.845, 18.3], [2.87, 3.113, 20.805], [8.285, 6.611, 20.811], [-0.285, 6.644, 24.472], [0.86, 8.393, 24.046], [8.771, 3.144, 22.948], [4.767, 2.393, 16.126], [7.404, 6.646, 24.421], [7.405, -0.355, 24.419], [6.04, -0.222, 20.513], [7.225, 8.479, 20.369], [3.523, -0.352, 22.944], [-0.68, -0.305, 19.254], [4.634, 8.397, 22.656], [8.542, -0.468, 20.856], [7.355, 4.898, 22.462], [9.592, -0.42, 17.194], [8.726, 2.111, 12.054], [6.47, 2.382, 17.001], [0.713, 4.422, 19.085], [3.265, 5.048, 18.621], [7.13, 4.755, 20.237], [2.528, 6.834, 17.07], [3.014, 8.777, 15.137], [4.67, -0.383, 19.049], [8.661, 5.009, 16.344], [8.752, -0.295, 15.562], [5.153, 8.503, 15.107], [2.472, 2.113, 14.7], [7.262, 3.296, 18.564], [2.198, 4.663, 13.202], [8.48, 6.442, 14.879], [0.613, 8.487, 18.718], [6.924, 3.841, 15.829], [9.663, 3.038, 16.915], [5.656, 8.381, 19.051], [3.827, 3.704, 14.19], [3.236, 8.613, 18.711], [6.027, 3.335, 20.777], [5.291, 7.017, 16.626], [9.072, 7.58, 10.294], [1.416, 8.559, 16.45], [9.992, 8.643, 14.986]]}, "run_times": ["melt and quench of 2 cells with the learned potential PET-MAD, 64 runs (170 atoms): 2,594 to 6,460 s each on 4 vCPUs (AMD EPYC, Intel Xeon).", "r²SCAN relaxation, 128 runs (170 atoms): 470 to 13,228 s each on 16 vCPUs (AMD EPYC, Intel Xeon).", "HSE06 single point, 4 runs (170 atoms): 803 to 1,091 s each on 16 vCPUs (AMD EPYC)."]}